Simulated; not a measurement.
{"formula": "SrZrIr2Al", "space_group": "I-4m2", "property": "electric field gradients and quadrupole couplings", "method": {"name": "r²SCAN", "program": "dft", "known_error": "These runs use's own PAW data, which differ from the ground state's."}, "notes": ["The gradients are for atoms at rest. Vzz is the tensor's principal value of largest size. A coupling is the size of eQVzz/h, for the isotope's tabulated quadrupole moment Q (Stone, IAEA, INDC(NDS)-0833, 2021).", "Spin–orbit coupling is left out, which can move the gradients at and beside Ir. In our tests it moved some heavy elements' by next to nothing, and Bi's in Bi₂Se₃ by over half."], "caution": "Some of these results are doubtful; see the notes after them.", "structure": {"cell": {"a": 4.297, "c": 11.367}, "sites": [["Sr", "2a", 0, 0, 0], ["Zr", "2c", 0, 0.5, 0.25], ["Ir", "4e", 0, 0, 0.3851], ["Al", "2d", 0, 0.5, 0.75]], "relaxed_in": "r²SCAN", "starting_structure": "a calculated one from the Alexandria database"}, "values": {"sites": {"Sr": {"Vzz_1e21_V_per_m2": 5.98, "asymmetry": 0.0, "isotope": "87Sr", "quadrupole_coupling_size_MHz": 44.1, "highest_NQR_line_MHz": 7.35}, "Zr": {"Vzz_1e21_V_per_m2": 6.84, "asymmetry": 0.0, "isotope": "91Zr", "quadrupole_coupling_size_MHz": 29.1, "highest_NQR_line_MHz": 8.73}, "Ir": {"Vzz_1e21_V_per_m2": -18.7, "asymmetry": 0.97, "isotope": "191Ir", "quadrupole_coupling_size_MHz": 369, "highest_NQR_line_MHz": 212}, "Al": {"Vzz_1e21_V_per_m2": 0.75, "asymmetry": 0.0, "isotope": "27Al", "quadrupole_coupling_size_MHz": 2.68, "highest_NQR_line_MHz": 0.803}}}, "ground_state": {"method": "r²SCAN", "program": "dft", "energy_above_hull_meV_per_atom": 35, "magnetic_order": "none"}, "notes_on_the_results": {"notes": ["By Löwdin's projections in the DFT code, Ir's d orbitals hold 8.13 electrons, and dxy + dx²−y² − (dxz + dyz)/2 − dz² is +0.17, with z along the axis of Vzz. These counts move charge from anions to cations, so they compare only between sites with like neighbours, and to about 0.03 electron. A positive imbalance makes Vzz more positive, but uneven p orbitals, which aren't counted, often outweigh it.", "The gradient at Ir is less sure than the known error says.", "At Sr, Zr and Al, a coarser mesh of k-points may change the gradient by up to a quarter, or by 0.04 × 10²¹ V/m² where it is small.", "Where the asymmetry is near 1, Vzz's sign and axis say little."]}, "run_times": {"this_property": ["r²SCAN single point with electric field gradients (5 atoms, 4,000 k-points): 1.9 min on 4 vCPUs (Intel Xeon).", "r²SCAN single point with electric field gradients on a coarser k-mesh as a check (5 atoms, 1,944 k-points): 46 s on 4 vCPUs (Intel Xeon).", "r²SCAN single point (5 atoms, 864 k-points): 18 s on 4 vCPUs (Intel Xeon).", "Together these used 12 vCPU-minutes."]}}